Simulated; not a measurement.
{"formula": "Sc2CuSb", "space_group": "Amm2", "property": "relaxed structure and formation energy", "method": {"name": "r²SCAN", "program": "dft", "known_error": "On compounds other than oxides and halides in our tests, it missed measured formation enthalpies by 0.06 eV per atom and volumes by 1.6% on average. Its competing phases and elements may have used any of our builds. Put on one zero, their energies agreed within 0.13 meV per atom in nine of ten, but about one magnetic run in fifty ended in another state."}, "notes": ["A learned potential took the relaxation's first steps, and DFT finished it. No distortion of lower symmetry was looked for, except any that an order of spins or orbitals brings, so the crystal may be unstable against one.", "The values with spin–orbit coupling rest on a further run, with no atom moved and the spins started along c. All the others leave it out.", "The hull is built from a list of measured and predicted phases of these elements, in the same method. Most of those were relaxed by a learned potential and then loosely by DFT, which in a few left the potential's cell as it was.", "In our tests the cohesive energies of 22 transition metals missed by 0.4 eV per atom on average, and a compound carries its elements' errors in proportion.", "The states at the Fermi level are averaged over about 0.1 eV.", "A label such as Sc1 counts that element's sites, in the structure's order.", "The formation energy is relative to hcp Sc (ferromagnetic in r²SCAN, unlike the real metal; the moments lower that metal by about 40 meV per Sc atom), fcc Cu and rhombohedral Sb.", "Our list of phases has no other structure of this formula, so none was compared."], "caution": "Some of these results are doubtful; see the notes after them.", "structure": {"cell": {"a": 4, "b": 3.94, "c": 10.535}, "sites": [["Sc", "2a", 0, 0, 0], ["Sc", "2b", 0.5, 0, 0.2954], ["Cu", "2a", 0, 0, 0.7415], ["Sb", "2b", 0.5, 0, 0.5778]], "relaxed_in": "r²SCAN", "before_relaxation": {"source": "a calculated one from the Alexandria database", "space_group": "Amm2", "cell": {"a": 4.029, "b": 3.945, "c": 10.579}, "sites": [["Sc", "2a", 0, 0, 0], ["Sc", "2b", 0.5, 0, 0.2948], ["Cu", "2a", 0, 0, 0.7417], ["Sb", "2b", 0.5, 0, 0.5758]]}}, "values": {"formation_energy_eV_per_atom": -0.636, "energy_above_hull_meV_per_atom": 88, "cohesive_energy_eV_per_atom": 4.26, "band_gap_eV": 0.0, "states_at_fermi_level_per_eV_per_atom": 0.68, "unenhanced_sommerfeld_coefficient_mJ_per_K2_per_mol_of_atoms": 1.6, "density_g_per_cm3": 5.51, "volume_Å3_per_atom": 20.75, "magnetic_order": "ferromagnetic", "kind_of_order_is_decided_in_this_method": false, "net_moment_μB_per_formula_unit": 0.69, "formation_energy_with_spin_orbit_eV_per_atom": -0.636, "band_gap_with_spin_orbit_eV": 0.0, "states_at_fermi_level_with_spin_orbit_per_eV_per_atom": 0.68, "dimensions_of_bonding": 3, "is_polar": true, "nearest_neighbours_Å": {"Cu–Sb": 2.64, "Sc–Cu": 2.72}, "neighbours": {"Sc1": "3 Cu (1 at 2.72 and 2 at 3.22 Å), 4 Sb at 2.92 Å and 6 Sc (4 at 3.54 and 2 at 3.70 Å)", "Sc2": "4 Cu at 2.86 Å, 3 Sb (1 at 2.97 and 2 at 3.02 Å) and 6 Sc (4 at 3.54 and 2 at 3.70 Å)", "Cu": "2 Sb at 2.64 Å and 7 Sc (1 at 2.72, 4 at 2.86 and 2 at 3.22 Å)", "Sb": "2 Cu at 2.64 Å (98° apart) and 7 Sc (4 at 2.92, 1 at 2.97 and 2 at 3.02 Å)"}, "shortest_distances_of_other_pairs_Å": {"Cu–Cu": 3.94, "Sb–Sb": 3.94}, "lowest_mixture_of_other_formulas": [{"formula": "Sc5Sb3", "space_group": "Pnma", "share_of_atoms": 0.667, "formation_energy_eV_per_atom": -0.973, "structure_is_from": "the Materials Project"}, {"formula": "Sc2Cu7", "space_group": "C2/m", "share_of_atoms": 0.25, "formation_energy_eV_per_atom": -0.219, "structure_is_from": "our own calculations"}, {"formula": "ScCu2", "space_group": "I4/mmm", "share_of_atoms": 0.083, "formation_energy_eV_per_atom": -0.245, "structure_is_from": "the Materials Project"}], "energy_above_that_mixture_meV_per_atom": 88}, "notes_on_the_results": {"notes": ["The magnetic order is undecided, since the lowest states are too close to rank with confidence. DFT often gives a metal weak moments that the real one lacks, so this one's may not be real."]}, "run_times": {"relaxation_and_ground_state": ["The learned potential PET-MAD, first guess at the structure, which DFT may not use (4 atoms): 10 s on 4 vCPUs (AMD EPYC).", "r²SCAN single point, 10 runs: from 13 s (4 atoms, 420 k-points, light settings) to 55 s (8 atoms, 210 k-points, spin-polarised, light settings) on 4 vCPUs (AMD EPYC), summing to 4.8 min.", "r²SCAN single point, 6 runs (8 atoms, spin-polarised): from 19 s (270 k-points, light settings) to 69 s (1,512 k-points) on 16 vCPUs (AMD EPYC), summing to 3.6 min.", "r²SCAN relaxation, 3 runs (4 atoms, spin-polarised): from 18 s (480 k-points, 5 steps) to 59 s (3,024 k-points, 4 steps) on 16 vCPUs, summing to 2.1 min.", "r²SCAN single point with band energies (4 atoms, 3,024 k-points, bands at 462 k-points, spin-polarised): 31 s on 16 vCPUs (AMD EPYC).", "r²SCAN single point with density of states (4 atoms, 1,944 k-points, spin-polarised): 25 s on 16 vCPUs (AMD EPYC).", "r²SCAN+SOC single point with density of states (4 atoms, 1,944 k-points): 60 s on 16 vCPUs (AMD EPYC).", "Together these used 2.4 vCPU-hours."]}}